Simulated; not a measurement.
{"formula": "NaCa2LaSe4", "space_group": "P2/m", "property": "spin–orbit splittings at the band edges", "method": {"name": "r²SCAN with spin–orbit coupling", "program": "dft", "known_error": "In our tests on 11 semiconductors with no atom heavier than tellurium, r²SCAN's split-off energies were typically 5% under the measured ones (in Carrier and Wei, arXiv:cond-mat/0403409), while its gaps are usually too narrow, and its spin splittings have had only one test against measurement (Sakano et al., arXiv:1205.3005)."}, "notes": ["The bands, and so the gap, were made self-consistent with spin–orbit coupling, with no atom moved.", "The crystal has an inversion, which with time reversal keeps every level twofold, so no band's spins are split.", "The remaining notes are on the crystal's structure and ground state.", "The gap in r²SCAN+rVV10 is typically 20 to 30% too narrow, by our tests."], "structure": {"cell": {"a": 7.251, "b": 4.26, "c": 7.315, "beta": 108.8}, "sites": [["Na", "1a", 0, 0, 0], ["Ca", "1f", 0, 0.5, 0.5], ["Ca", "1g", 0.5, 0, 0.5], ["La", "1e", 0.5, 0.5, 0], ["Se", "2m", 0.2484, 0, 0.7461], ["Se", "2n", 0.2566, 0.5, 0.2578]], "relaxed_in": "r²SCAN+rVV10", "starting_structure": "a calculated one from the Alexandria database"}, "values": {"r²SCAN_gap_without_the_coupling_eV": 1.76, "r²SCAN_gap_with_the_coupling_eV": 1.66, "valence_top_at": "Γ", "conduction_bottom_at": "Γ", "valence_split_off_energy_eV": 0.36, "valence_spin_splitting_meV": 0, "valence_spin_splitting_coefficient_α_eV_Å": 0, "conduction_spin_splitting_meV": 0, "conduction_spin_splitting_coefficient_α_eV_Å": 0}, "ground_state": {"method": "r²SCAN+rVV10", "program": "dft", "energy_above_hull_meV_per_atom": 21, "magnetic_order": "none"}, "notes_on_the_results": {"notes": ["Without the coupling, the valence edge at Γ has three levels within 112 meV. With it, the second pair of levels there lies 65 meV lower than the first, and the third 403 meV lower. That fits one threefold level which the crystal field has split, with a split-off energy of 362 meV, though the levels' orbitals weren't examined.", "Without the coupling, the conduction edge isn't a threefold level that lies clear of the other bands, so it gets no split-off energy."]}, "run_times": {"this_property": ["r²SCAN single point, 2 runs (8 atoms): 10 s (48 k-points) and 18 s (180 k-points) on 4 vCPUs (Intel Xeon).", "r²SCAN single point with band energies, 2 runs (8 atoms, 48 k-points): 17 s (bands at 5 k-points) and 27 s (bands at 111 k-points) on 4 vCPUs (Intel Xeon).", "r²SCAN+SOC single point with band energies (8 atoms, 48 k-points, with a search for the band edges over many further k-points): 6 s on 16 vCPUs (AMD EPYC).", "Together these used 6.4 vCPU-minutes."]}}